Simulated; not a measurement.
{"formula": "Rb2KAlAs2", "space_group": "Ibam", "property": "refractive index and optical absorption", "method": {"name": "r²SCAN+rVV10 by independent particles, moved to HSE06's gap, without excitons, local fields, phonons or spin–orbit coupling", "program": "dft", "known_error": "In our tests on 54 crystals with direct gaps over 1.2 eV, it missed the refractive index measured below the gap by 3% on average, while Abbe numbers were about a quarter too high, and absorption near the edge was often only half the measured."}, "notes": ["The onsets share the error of HSE06's gap. In our tests on 150 semiconductors to which it gave 1 to 4 eV, HSE06 missed the measured gap by 0.3 eV on average, and was up to about 1 eV too narrow in ionic ones."], "caution": "Some of these results are doubtful; see the notes after them.", "values": {"refractive_index_at_long_wavelengths": 2.48, "electronic_permittivity": 6.15, "refractive_index_at_589_nm": 2.94, "refractive_index_at_589_nm_by_polarisation": {"along a": 2.98, "along b": 2.94, "along c": 2.89}, "birefringence_at_long_wavelengths": 0.064, "birefringence_at_589_nm": 0.093, "abbe_number": null, "onset_of_direct_absorption_at_1_per_μm_eV": 1.8, "onset_above_band_gap_eV": 0.47, "onset_of_direct_absorption_at_10_per_μm_eV": 2.43, "direct_absorption_at_589_nm_per_μm": 5.2, "efficiency_of_an_ideal_solar_cell_0.5_μm_thick_by_direct_absorption_percent": 18.8}, "structure": {"cell": {"a": 7.636, "b": 15.04, "c": 6.67}, "sites": [["Rb", "8j", 0.231, 0.3225, 0], ["K", "4a", 0, 0, 0.25], ["Al", "4b", 0.5, 0, 0.25], ["As", "8j", 0.1795, 0.5892, 0]], "relaxed_in": "r²SCAN+rVV10", "starting_structure": "a calculated one from the Open Quantum Materials Database"}, "ground_state": {"method": "r²SCAN+rVV10", "program": "dft", "energy_above_hull_meV_per_atom": 0, "magnetic_order": "none"}, "notes_on_the_results": {"notes": ["Every transition is moved up by 0.34 eV, which makes the least direct gap 1.33 eV, as in HSE06. That is also its band gap.", "The transition across r²SCAN+rVV10's least direct gap, at Γ, is forbidden or nearly so: its Kane energy 2|p|²/m is under 0.01 eV. The first transition at that point whose mean Kane energy is 1 eV or more lies 0.40 eV higher.", "Direct absorption that is under 1 per μm, but can still matter in a thick piece, begins at the least direct gap of 1.33 eV.", "Some polarisation reaches 1 per μm at 1.75 eV, and at 1.86 eV all of them do, a spread of 0.12 eV. By axis, it is first reached at 1.75 eV along a, 1.86 eV along b and 1.83 eV along c.", "Up to 8 eV, the mean ε₂, smoothed by 0.1 eV, has a peak of 9.7 at 4.9 eV.", "Light of 589 nm lies above the direct gap, so the index there is the real part of a complex one, which we haven't tested and which can change fast with the wavelength. The mean index rises by 0.1517 from 656 to 486 nm, for an Abbe number of 12.8, which doesn't count, since the crystal absorbs at or near those wavelengths.", "Sunlight (AM1.5G) offers 35.2 mA/cm² above the band gap of 1.33 eV, of which a film 500 nm thick on a mirror, with no reflection at its front, absorbs 20.0. With only the radiative loss of a perfect absorber with that gap, a film's efficiency would be 18.8%.", "The remaining notes are on the crystal's structure and ground state.", "At its size, the gap in r²SCAN+rVV10 is typically 20 to 40% too narrow, by our tests, and can be under half the real one."]}, "run_times": {"this_property": ["HSE06 single point with band energies (12 atoms, 48 k-points, bands at 5 k-points): 37 s on 16 vCPUs (Intel Xeon).", "r²SCAN+rVV10 single point with independent-particle optics (12 atoms, 96 k-points, 48-point k-mesh for the optics, 127 bands, k·p interpolation between the k-points): 1.8 min on 4 vCPUs (Intel Xeon).", "r²SCAN+rVV10 single point with independent-particle optics (12 atoms, 96 k-points, 1 k-point for the optics, 20 empty bands): 58 s on 4 vCPUs (Intel Xeon).", "Together these used 21 vCPU-minutes."]}}